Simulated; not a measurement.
{"series": "Wet etching by water, with 3 further water molecules: Si–GeH₃, with F or GeH₃ on the centre", "what_changes": "the number of GeH₃ groups on the centre", "about": "These values are gathered from the members' own records, and the series may have further members that aren't given here. A pair of members is compared in the methods that have both. The methods disagree on it if two put it in opposite orders, each by more than any stated margin, and it's otherwise too close to tell if one is within that margin. Signs are counted likewise. A percentage is null where the mean size is within the margin. Agreement between methods doesn't show that they're right.", "quantities": [{"quantity": "the free-energy barrier at 25 °C, in kJ/mol, as the largest rise from the separate reactants, their complex or an intermediate", "methods_and_checks": ["Each cluster is a free molecule, whose name gives the bond that breaks after a dash, or as atoms 1 and 2 of its SMILES, and one step's rate isn't a film's etch rate. The functionals' values are def2-TZVPD single points by PySCF 2.15.1, in SMD water unless another continuum is named, on B3LYP-D4's structures, which a learned potential proposed, and with B3LYP-D4's vibrations. Any CCSD(T) is Psi4 1.11's DLPNO, with MP2's correction to the basis limit and ωB97M-V's solvation. The separate reactants are the cluster alone, and the etchant with its waters, each at 1 mol/L but for water, which is pure. Every method's barrier is along the path whose top is the lowest found by ωB97M-V, though it may start from a minimum beside that path, and every method's highest free energy is on that same path, which needn't be the lowest by the other methods. These calculations missed their check against measurements. ωB97M-V's barriers are 13 kJ/mol (17%) off on average for molecules in water, and order 49 of 53 clearly different pairs rightly, but its differences are about as far off as the measured ones are large. Against films' etch rates it's 27 kJ/mol (30%) off for Si, Ge and their compounds, and 44 (54%) too low for metals' oxides. It orders only 24 of 35 clear pairs of films rightly, and wrongly makes nitride faster than silica in dilute HF, and Ge slower than Si in H₂O₂."], "members": [{"member": "SiF₃–GeH₃", "note": "Associative.", "ωB97M-V": 76.2, "PBE0-D3(BJ)": 75.2, "r²SCAN-D4": 66.3, "LC-ωPBE-D3(BJ)": 94.3, "ωB97M-V in C-PCM": 86.2}, {"member": "Si(GeH₃)F₂–GeH₃", "note": "Associative.", "ωB97M-V": 62.0, "PBE0-D3(BJ)": 61.9, "r²SCAN-D4": 56.5, "LC-ωPBE-D3(BJ)": 77.5, "ωB97M-V in C-PCM": 78.2}, {"member": "Si(GeH₃)₂F–GeH₃", "note": "Associative.", "ωB97M-V": 81.4, "PBE0-D3(BJ)": 83.3, "r²SCAN-D4": 79.0, "LC-ωPBE-D3(BJ)": 97.8, "ωB97M-V in C-PCM": 94.2}, {"member": "Si(GeH₃)₃–GeH₃", "note": "Direct. Its record lists a doubt.", "ωB97M-V": 136.5, "PBE0-D3(BJ)": 144.9, "r²SCAN-D4": 140.2, "LC-ωPBE-D3(BJ)": 155.2, "ωB97M-V in C-PCM": 164.9}], "agreement": {"margin": 4.0, "all methods": {"on_each_member's_sign": {"agree": 4, "disagree": 0}, "on_each_pair's_order": {"agree": 5, "disagree": 0, "too_close_to_tell": 1}}, "PBE0-D3(BJ) against ωB97M-V": {"on_each_member's_sign": {"agree": 4, "disagree": 0}, "on_each_pair's_order": {"agree": 6, "disagree": 0}, "mean_difference": 2.3, "mean_absolute_difference_as_percent_of_the_mean_size": 3.2, "mean_absolute_difference_in_changes_between_members_as_percent_of_their_mean_size": 13.2}, "r²SCAN-D4 against ωB97M-V": {"on_each_member's_sign": {"agree": 4, "disagree": 0}, "on_each_pair's_order": {"agree": 6, "disagree": 0}, "mean_difference": -3.53, "mean_absolute_difference_as_percent_of_the_mean_size": 6.0, "mean_absolute_difference_in_changes_between_members_as_percent_of_their_mean_size": 19.2}, "LC-ωPBE-D3(BJ) against ωB97M-V": {"on_each_member's_sign": {"agree": 4, "disagree": 0}, "on_each_pair's_order": {"agree": 5, "disagree": 0, "too_close_to_tell": 1}, "mean_difference": 17.2, "mean_absolute_difference_as_percent_of_the_mean_size": 19.3, "mean_absolute_difference_in_changes_between_members_as_percent_of_their_mean_size": 4.9}, "ωB97M-V in C-PCM against ωB97M-V": {"on_each_member's_sign": {"agree": 4, "disagree": 0}, "on_each_pair's_order": {"agree": 6, "disagree": 0}, "mean_difference": 16.9, "mean_absolute_difference_as_percent_of_the_mean_size": 18.9, "mean_absolute_difference_in_changes_between_members_as_percent_of_their_mean_size": 25.6}}}, {"quantity": "the path's highest free energy above the separate reactants at 25 °C, in kJ/mol", "methods_and_checks": ["Each cluster is a free molecule, whose name gives the bond that breaks after a dash, or as atoms 1 and 2 of its SMILES, and one step's rate isn't a film's etch rate. The functionals' values are def2-TZVPD single points by PySCF 2.15.1, in SMD water unless another continuum is named, on B3LYP-D4's structures, which a learned potential proposed, and with B3LYP-D4's vibrations. Any CCSD(T) is Psi4 1.11's DLPNO, with MP2's correction to the basis limit and ωB97M-V's solvation. The separate reactants are the cluster alone, and the etchant with its waters, each at 1 mol/L but for water, which is pure. Every method's barrier is along the path whose top is the lowest found by ωB97M-V, though it may start from a minimum beside that path, and every method's highest free energy is on that same path, which needn't be the lowest by the other methods. These calculations missed their check against measurements. ωB97M-V's barriers are 13 kJ/mol (17%) off on average for molecules in water, and order 49 of 53 clearly different pairs rightly, but its differences are about as far off as the measured ones are large. Against films' etch rates it's 27 kJ/mol (30%) off for Si, Ge and their compounds, and 44 (54%) too low for metals' oxides. It orders only 24 of 35 clear pairs of films rightly, and wrongly makes nitride faster than silica in dilute HF, and Ge slower than Si in H₂O₂."], "members": [{"member": "SiF₃–GeH₃", "ωB97M-V": 76.2, "PBE0-D3(BJ)": 75.2, "r²SCAN-D4": 66.3, "LC-ωPBE-D3(BJ)": 94.3, "ωB97M-V in C-PCM": 86.2}, {"member": "Si(GeH₃)F₂–GeH₃", "ωB97M-V": 62.0, "PBE0-D3(BJ)": 61.9, "r²SCAN-D4": 56.5, "LC-ωPBE-D3(BJ)": 77.5, "ωB97M-V in C-PCM": 78.2}, {"member": "Si(GeH₃)₂F–GeH₃", "ωB97M-V": 81.4, "PBE0-D3(BJ)": 83.3, "r²SCAN-D4": 79.0, "LC-ωPBE-D3(BJ)": 97.8, "ωB97M-V in C-PCM": 94.2}, {"member": "Si(GeH₃)₃–GeH₃", "ωB97M-V": 136.5, "PBE0-D3(BJ)": 144.9, "r²SCAN-D4": 140.2, "LC-ωPBE-D3(BJ)": 155.2, "ωB97M-V in C-PCM": 164.9}], "agreement": {"margin": 4.0, "all methods": {"on_each_member's_sign": {"agree": 4, "disagree": 0}, "on_each_pair's_order": {"agree": 5, "disagree": 0, "too_close_to_tell": 1}}, "PBE0-D3(BJ) against ωB97M-V": {"on_each_member's_sign": {"agree": 4, "disagree": 0}, "on_each_pair's_order": {"agree": 6, "disagree": 0}, "mean_difference": 2.3, "mean_absolute_difference_as_percent_of_the_mean_size": 3.2, "mean_absolute_difference_in_changes_between_members_as_percent_of_their_mean_size": 13.2}, "r²SCAN-D4 against ωB97M-V": {"on_each_member's_sign": {"agree": 4, "disagree": 0}, "on_each_pair's_order": {"agree": 6, "disagree": 0}, "mean_difference": -3.53, "mean_absolute_difference_as_percent_of_the_mean_size": 6.0, "mean_absolute_difference_in_changes_between_members_as_percent_of_their_mean_size": 19.2}, "LC-ωPBE-D3(BJ) against ωB97M-V": {"on_each_member's_sign": {"agree": 4, "disagree": 0}, "on_each_pair's_order": {"agree": 5, "disagree": 0, "too_close_to_tell": 1}, "mean_difference": 17.2, "mean_absolute_difference_as_percent_of_the_mean_size": 19.3, "mean_absolute_difference_in_changes_between_members_as_percent_of_their_mean_size": 4.9}, "ωB97M-V in C-PCM against ωB97M-V": {"on_each_member's_sign": {"agree": 4, "disagree": 0}, "on_each_pair's_order": {"agree": 6, "disagree": 0}, "mean_difference": 16.9, "mean_absolute_difference_as_percent_of_the_mean_size": 18.9, "mean_absolute_difference_in_changes_between_members_as_percent_of_their_mean_size": 25.6}}}, {"quantity": "the free energy of the whole reaction with the neutral reagent, between separate molecules with no explicit water at 25 °C, in kJ/mol", "methods_and_checks": ["Each cluster is a free molecule, whose name gives the bond that breaks after a dash, or as atoms 1 and 2 of its SMILES, and one step's rate isn't a film's etch rate. The functionals' values are def2-TZVPD single points by PySCF 2.15.1, in SMD water unless another continuum is named, on B3LYP-D4's structures, which a learned potential proposed, and with B3LYP-D4's vibrations. Any CCSD(T) is Psi4 1.11's DLPNO, with MP2's correction to the basis limit and ωB97M-V's solvation. The separate reactants are the cluster alone, and the etchant with its waters, each at 1 mol/L but for water, which is pure.", "Against eight measured equilibria, ωB97M-V's net reactions are 28 kJ/mol (109%) too favourable for the four in which HF replaces a borate's OH, and 6 (47%) off on average for the rest."], "members": [{"member": "SiF₃–GeH₃", "ωB97M-V": -101.2, "PBE0-D3(BJ)": -88.8, "r²SCAN-D4": -103.5, "LC-ωPBE-D3(BJ)": -93.2, "CCSD(T)": -102.6, "ωB97M-V in C-PCM": -110.0}, {"member": "Si(GeH₃)F₂–GeH₃", "ωB97M-V": -113.8, "PBE0-D3(BJ)": -97.4, "r²SCAN-D4": -110.2, "LC-ωPBE-D3(BJ)": -105.5, "CCSD(T)": -110.0, "ωB97M-V in C-PCM": -119.4}, {"member": "Si(GeH₃)₂F–GeH₃", "ωB97M-V": -88.3, "PBE0-D3(BJ)": -70.5, "r²SCAN-D4": -83.8, "LC-ωPBE-D3(BJ)": -78.8, "CCSD(T)": -82.4, "ωB97M-V in C-PCM": -93.2}, {"member": "Si(GeH₃)₃–GeH₃", "ωB97M-V": -40.4, "PBE0-D3(BJ)": -23.0, "r²SCAN-D4": -36.6, "LC-ωPBE-D3(BJ)": -29.8, "CCSD(T)": -34.1, "ωB97M-V in C-PCM": -44.6}], "agreement": {"margin": 4.0, "all methods": {"on_each_member's_sign": {"agree": 4, "disagree": 0}, "on_each_pair's_order": {"agree": 6, "disagree": 0}}, "PBE0-D3(BJ) against ωB97M-V": {"on_each_member's_sign": {"agree": 4, "disagree": 0}, "on_each_pair's_order": {"agree": 6, "disagree": 0}, "mean_difference": 16.0, "mean_absolute_difference_as_percent_of_the_mean_size": 18.6, "mean_absolute_difference_in_changes_between_members_as_percent_of_their_mean_size": 7.4}, "r²SCAN-D4 against ωB97M-V": {"on_each_member's_sign": {"agree": 4, "disagree": 0}, "on_each_pair's_order": {"agree": 6, "disagree": 0}, "mean_difference": 2.4, "mean_absolute_difference_as_percent_of_the_mean_size": 4.1, "mean_absolute_difference_in_changes_between_members_as_percent_of_their_mean_size": 8.8}, "LC-ωPBE-D3(BJ) against ωB97M-V": {"on_each_member's_sign": {"agree": 4, "disagree": 0}, "on_each_pair's_order": {"agree": 6, "disagree": 0}, "mean_difference": 9.1, "mean_absolute_difference_as_percent_of_the_mean_size": 10.6, "mean_absolute_difference_in_changes_between_members_as_percent_of_their_mean_size": 3.9}, "CCSD(T) against ωB97M-V": {"on_each_member's_sign": {"agree": 4, "disagree": 0}, "on_each_pair's_order": {"agree": 6, "disagree": 0}, "mean_difference": 3.65, "mean_absolute_difference_as_percent_of_the_mean_size": 5.1, "mean_absolute_difference_in_changes_between_members_as_percent_of_their_mean_size": 10.8}, "ωB97M-V in C-PCM against ωB97M-V": {"on_each_member's_sign": {"agree": 4, "disagree": 0}, "on_each_pair's_order": {"agree": 6, "disagree": 0}, "mean_difference": -5.88, "mean_absolute_difference_as_percent_of_the_mean_size": 6.8, "mean_absolute_difference_in_changes_between_members_as_percent_of_their_mean_size": 6.2}}}]}